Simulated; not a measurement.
{"series": "Guests put into the same voids of amorphous W₆₄B₂₀N₁₆, in which only the guest changes", "guest": "Si", "host": "amorphous W₆₄B₂₀N₁₆", "what": "One extra Si atom, put in turn into each cell's roomiest void and the roomiest that lies 4.5 Å or more from that, and the lowest way that was found out of the place in which it comes to rest. That can be the site of a host atom, which it has pushed away. These are single hops, often uphill or with neighbours moving too, and not a path across the film.", "method": "Plane-wave PAW DFT in our DFT code, in neutral cells at the host's own lattice, with a Gaussian smearing of 0.1 eV and no vibrational terms. r²SCAN relaxed the atoms to about 0.025 eV/Å, and ran climbing-image elastic bands to 0.06, at the one k-point (¼, ¼, ¼) and without the program's default test that a top has only one unstable direction. Its energies are single points with a search for lower electronic states, on a shifted 2×2×2 mesh, with a smooth cutoff centred on 510 eV, and are extrapolated to no smearing. PBEsol and RPBE have the same structures, scaled to the host's volume in that functional, with no relaxation or search of their own, so a very low barrier can come out negative. They start from r²SCAN's state, or for a foreign guest from V to Ni afresh, with a moment on it.", "search": "The learned potential PET-MAD-S 1.6 let the guest fall, up to six times, to any lower state that it found within 2 Å or behind a barrier under 0.3 eV. It then pulled it in up to 16 directions until it rested in a well 2 Å or more away, and relaxed up to six of those paths. r²SCAN ran up to four of the lowest. From r²SCAN's start, another learned potential then made bands to up to 32 points around the guest, and r²SCAN ran up to three of the lowest. Where r²SCAN met a lower start, both searches proposed again from there, for up to six rounds in all. r²SCAN's lowest band from the last start that moves the guest 1.8 Å or more is given, with any that ends in a well preferred.", "definitions": "The solution energy is the cell's with the guest, less the host's and that of an atom of the guest's element. Where the host relaxed to a lower state once the guest was taken out, that state is the reference (host_settled_by_eV). The barrier is the path's top over its start, and the top over the element is the sum of those two. Any settling of the glass along the path counts in its top and end. Where the guest's resting place includes the chief moves of a still lower state, which the same cell reached once a guest was taken out in another run, that one is the reference (host_settled_in_another_run_by_eV). An element's reference is its crystal, relaxed in each functional: diamond-type Si. A rate is (kT/h) exp(−barrier/kT), with that prefactor assumed, for a guest that is already at the start. It ignores the hop back, and so is no rate of diffusion. Neighbours lie within 0.45 Å of the sum of the two covalent radii. Charges and volumes are Bader's, and are null where the program warned of unstable basins at or beside the guest, and for Be, whose charges proved erratic. Moments are Hirshfeld's, and in a host that is otherwise no magnet a small one on the cell alone may be an artefact. atoms_near lists those within 3.6 Å of the guest, by their x, y and z from it in Å. band is at the one k-point, and gives each image's distance of the guest from its start in Å, and its energy in eV. Of the other bands, an unfinished one was usually stopped as too high, so its top is no saddle, and one to no well ends under 0.05 eV below its top. band's_warnings are the program's own codes. estimated_change_at_a_relaxed_volume_eV comes from the pressures and the bulk modulus, and isn't included in any value.", "lab_check": "This missed its check. It rests on three loose measurements of Cu's activation energy, with a mark of 25% on average. The last probably includes the energy of solution, and our mean top over the element is 58% under it. We found no value that we could use for amorphous Ta–N, Ta–Si–N, Ti–Si–N, W–N or a carbide. In 32 scored cases in metallic glasses the same barrier was on average 53% off, and too low in all. So these single hops' barriers and rates shouldn't be taken for those of long-range diffusion. No solution energy was checked.", "known_errors": "Sites differ, so in nitrides and carbides a case's mean solution energy has a standard error of about 0.24 eV (34% of its typical size), and its mean barrier one of 0.23 eV (18%). In other hosts those are 0.16 eV (26%) and 0.18 eV (16%). A missed path leaves a barrier too high, and a missed site leaves a solution energy too high and usually its barrier too low. A settling of the glass that no run exposed counts as binding, and leaves a solution energy too low. The later rounds of the search lowered the first round's top by over 0.1 eV in 161 of 791 voids. In 5% of hops the motion across the top is chiefly the host's, so the barrier of the guest's own step may differ. In 15 cases, a search twice as hard from another seed moved 90 solution energies by a mean of 0.24 eV (31% of their mean size): 22 down and 14 up by over 0.1 eV, and at worst by 2.0. It moved 88 barriers by a mean of 0.29 eV (22% of their mean size): 22 down and 24 up by over 0.1 eV, and at worst by 2.5. It moved those 15 cases' mean barriers by a mean of 0.16 eV (12% of their mean size). Going from the one k-point to the mesh moved 1309 barriers of voids and vacancies by a mean of 0.05 eV (5% of their mean size), and a 3×3×3 mesh then moved 16 voids' barriers by a mean of 0.02 eV (1% of their mean size). VASP's r²SCAN, on the same structures, differed from 23 barriers by a mean of 0.005 eV (0.5% of their mean size). The test of a top's order left 13 voids' barriers unchanged, 12 of them in metallic glasses. Three more, in trial cells of nitrides, gave no comparison, as the repeat found a lower start. No larger cell was tried.", "the_host": {"cells": "3 periodic cells with no surface, chosen from four or five for a low energy and no strong Bragg peak, though so small a cell can be partly ordered or demixed. Learned potentials quenched them from the melt (NEP89, under 1 GPa, at about 10 and 200 K/ps; PET-MAD-S 1.6 at about 400 K/ps), with springs to keep hot anions from pairing. The learned PET-MAD-S 1.6 annealed each briefly and kept whichever of 630 or more local disturbances, swaps of unlike atoms among them, lowered it, and r²SCAN relaxed it to about zero stress. Such a glass can still settle further, and a deposited film can be more porous, less pure or crystalline.", "atoms_in_a_cell": {"B": 22, "N": 18, "W": 70}, "in_r²SCAN_without_spin": {"density_g_cm3": 16.06, "one_cell's_rough_bulk_modulus_GPa": 290, "states_at_the_Fermi_level_per_eV_and_atom": 0.43, "mean_Bader_charges_e": {"B": -0.95, "N": -1.54, "W": 0.7}}}, "over_the_voids": {"solution_energy_eV": {"count": 6, "mean": {"r²SCAN": 0.03, "PBEsol": -0.3, "RPBE": 0.05}, "r²SCAN's_range": [-1.12], "r²SCAN's_standard_error": 0.32, "methods'_agreement_beyond_0.05_eV": {"on_each_member's_sign": {"agree": 4, "disagree": 2}, "on_each_pair's_order": {"agree": 13, "disagree": 1, "too_close_to_tell": 1}}}, "barrier_eV": {"count": 6, "mean": {"r²SCAN": 1.69, "PBEsol": 1.7, "RPBE": 1.56}, "r²SCAN's_range": [3.09], "r²SCAN's_standard_error": 0.35, "methods'_agreement_beyond_0.05_eV": {"on_each_member's_sign": {"agree": 6, "disagree": 0}, "on_each_pair's_order": {"agree": 14, "disagree": 1}}}, "top_over_the_element_eV": {"count": 6, "mean": {"r²SCAN": 1.72, "PBEsol": 1.4, "RPBE": 1.61}, "r²SCAN's_range": [1.03, 2.29], "r²SCAN's_standard_error": 0.21, "methods'_agreement_beyond_0.05_eV": {"on_each_member's_sign": {"agree": 6, "disagree": 0}, "on_each_pair's_order": {"agree": 9, "disagree": 3, "too_close_to_tell": 3}}}}, "voids": [{"cell": 1, "doubts": ["Some of these results are doubtful; see the notes after them."], "solution_energy_eV": {"r²SCAN": -1.12, "PBEsol": -1.32, "RPBE": -0.99}, "barrier_eV": {"r²SCAN": 3.09, "PBEsol": 3.17, "RPBE": 2.92}, "top_over_the_element_eV": {"r²SCAN": 1.97, "PBEsol": 1.85, "RPBE": 1.93}, "end_over_start_eV": {"r²SCAN": 1.24, "PBEsol": 1.2, "RPBE": 1.07}, "log10_of_the_hop's_rate_per_s": {"100 °C": {"r²SCAN": -28.8, "PBEsol": -29.9, "RPBE": -26.6, "spread": 3.3}, "400 °C": {"r²SCAN": -10.0, "PBEsol": -10.6, "RPBE": -8.7, "spread": 1.9}}, "host_settled_in_another_run_by_eV": {"r²SCAN": 0.1}, "in_r²SCAN": {"start's_distance_from_the_void_Å": 0.2, "at_the_start": {"neighbours": {"N": {"count": 1, "shortest_Å": 1.85, "mean_Å": 1.85}, "W": {"count": 7, "shortest_Å": 2.47, "mean_Å": 2.67}}, "charge_e": 0.25, "volume_Å³": 12.6, "moment_μB": 0.0}, "host_atoms_displaced_over_1_Å_at_the_start": {"B": 1, "N": 1}, "rise_in_the_cell's_pressure_on_insertion_GPa": 2.55, "estimated_change_at_a_relaxed_volume_eV": {"solution_energy": -0.09, "barrier": -0.15}, "at_the_top": {"neighbours": {"N": {"count": 1, "shortest_Å": 1.88, "mean_Å": 1.88}, "W": {"count": 5, "shortest_Å": 2.26, "mean_Å": 2.5}}, "charge_e": 0.6, "volume_Å³": 12.3, "moment_μB": 0.0, "atoms_near": "N -1.64 0.51 0.78; W 1.45 -1.14 1.29; W -1.64 1.24 -1.10; W 0.94 0.82 -2.20; W 1.01 2.47 0.05; N -1.78 -1.94 0.41; W -1.20 -0.84 2.30; W 3.16 0.75 -0.29; N -0.91 3.08 -0.60; N -2.84 -0.47 -1.59; W -1.33 -0.67 -2.94; B 0.73 -0.21 3.24; N 2.63 -0.26 -2.12; W 2.26 1.29 2.32; W -3.40 -0.73 0.42"}, "moving_most_across_the_top": "the guest", "at_the_end": {"neighbours": {"B": {"count": 1, "shortest_Å": 2.14, "mean_Å": 2.14}, "N": {"count": 1, "shortest_Å": 2.24, "mean_Å": 2.24}, "W": {"count": 7, "shortest_Å": 2.53, "mean_Å": 2.64}}, "charge_e": 0.31, "volume_Å³": 11.4, "moment_μB": 0.0}, "jump_Å": 4.22, "neighbours_left_behind": 7, "other_atoms_that_moved_over_1_Å": [], "band": [[0.0, 0.0], [0.6, 1.02], [1.7, 3.07], [2.3, 2.69], [3.0, 2.15], [3.5, 1.53], [3.9, 1.44], [4.2, 1.24], [4.2, 1.16]], "other_bands'_tops_eV": ["3.07", "3.07", "3.57 (unfinished)"], "moved_with_spin": false, "rise_in_the_cell's_pressure_from_start_to_top_GPa": 1.54}, "notes_on_the_results": {"doubts": ["The guest was still finding lower places when its search ended, so fewer ways out of the last were tried."]}}, {"cell": 1, "solution_energy_eV": {"r²SCAN": 0.23, "PBEsol": -0.17, "RPBE": 0.31}, "barrier_eV": {"r²SCAN": 0.89, "PBEsol": 0.83, "RPBE": 0.79}, "top_over_the_element_eV": {"r²SCAN": 1.12, "PBEsol": 0.65, "RPBE": 1.11}, "end_over_start_eV": {"r²SCAN": 0.56, "PBEsol": 0.51, "RPBE": 0.47}, "log10_of_the_hop's_rate_per_s": {"100 °C": {"r²SCAN": 0.8, "PBEsol": 1.7, "RPBE": 2.2, "spread": 1.4}, "400 °C": {"r²SCAN": 6.5, "PBEsol": 7.0, "RPBE": 7.2, "spread": 0.7}}, "host_settled_by_eV": {"r²SCAN": 0.1}, "in_r²SCAN": {"start's_distance_from_the_void_Å": 2.7, "at_the_start": {"neighbours": {"N": {"count": 2, "shortest_Å": 1.88, "mean_Å": 1.91}, "W": {"count": 8, "shortest_Å": 2.42, "mean_Å": 2.67}}, "charge_e": 0.92, "volume_Å³": 9.5, "moment_μB": 0.0, "atoms_near": "N 0.45 -0.59 -1.72; N -1.11 1.31 0.92; W -0.83 -2.09 0.90; W 1.43 1.35 -1.51; B 1.14 -1.49 1.62; W 0.74 2.19 1.25; W -2.64 0.32 0.00; W 1.61 -2.07 -0.79; W -1.43 -0.13 -2.40; W 2.71 0.01 0.69; W -1.14 0.11 2.62; N -0.44 1.87 -2.34; N -1.04 -2.97 -0.86"}, "host_atoms_displaced_over_1_Å_at_the_start": {}, "rise_in_the_cell's_pressure_on_insertion_GPa": 1.52, "estimated_change_at_a_relaxed_volume_eV": {"solution_energy": -0.03, "barrier": -0.02}, "at_the_top": {"neighbours": {"N": {"count": 1, "shortest_Å": 1.81, "mean_Å": 1.81}, "W": {"count": 7, "shortest_Å": 2.35, "mean_Å": 2.73}}, "charge_e": 0.63, "volume_Å³": 12.0, "moment_μB": 0.0, "atoms_near": "N 0.14 0.68 1.67; W -2.20 -0.79 -0.28; W 1.92 1.36 0.77; B 0.29 2.51 -0.33; W 1.95 0.04 -1.70; N 0.21 0.72 -2.61; W -0.54 -1.04 2.49; N 1.06 -1.90 -1.88; W -0.72 -1.33 -2.50; W -1.83 1.39 1.84; W -0.32 -2.99 0.49; N -2.77 0.99 -1.44; B 1.67 -2.50 1.42; W 3.36 -1.14 0.53"}, "moving_most_across_the_top": "the guest", "at_the_end": {"neighbours": {"B": {"count": 1, "shortest_Å": 2.02, "mean_Å": 2.02}, "N": {"count": 1, "shortest_Å": 1.87, "mean_Å": 1.87}, "W": {"count": 6, "shortest_Å": 2.42, "mean_Å": 2.69}}, "charge_e": 0.96, "volume_Å³": 10.4, "moment_μB": 0.0}, "jump_Å": 2.03, "neighbours_left_behind": 5, "other_atoms_that_moved_over_1_Å": ["N 1.2"], "band": [[0.0, 0.0], [0.0, 0.24], [0.3, 0.15], [0.4, 0.46], [0.5, 0.58], [0.7, 0.79], [1.3, 0.94], [2.0, 0.59]], "other_bands'_tops_eV": ["1.83", "1.83", "1.89 (to no well)", "2.15 (unfinished)", "2.15 (unfinished)"], "moved_with_spin": false, "rise_in_the_cell's_pressure_from_start_to_top_GPa": 0.49}}, {"cell": 2, "took_the_site_of_a_host_atom": "B", "solution_energy_eV": {"r²SCAN": -0.23, "PBEsol": -0.71, "RPBE": -0.26}, "barrier_eV": {"r²SCAN": 1.26, "PBEsol": 1.26, "RPBE": 1.24}, "top_over_the_element_eV": {"r²SCAN": 1.03, "PBEsol": 0.55, "RPBE": 0.97}, "end_over_start_eV": {"r²SCAN": 1.06, "PBEsol": 1.35, "RPBE": 1.19}, "log10_of_the_hop's_rate_per_s": {"100 °C": {"r²SCAN": -4.1, "PBEsol": -4.1, "RPBE": -3.8, "spread": 0.3}, "400 °C": {"r²SCAN": 3.7, "PBEsol": 3.7, "RPBE": 3.9, "spread": 0.2}}, "host_settled_by_eV": {"r²SCAN": 0.17}, "in_r²SCAN": {"start's_distance_from_the_void_Å": 1.3, "at_the_start": {"neighbours": {"B": {"count": 1, "shortest_Å": 2.15, "mean_Å": 2.15}, "W": {"count": 7, "shortest_Å": 2.38, "mean_Å": 2.68}}, "charge_e": 0.05, "volume_Å³": 13.3, "moment_μB": 0.0, "atoms_near": "B -2.04 0.67 -0.06; W -0.82 1.76 1.39; W 0.91 -2.30 0.30; W -1.39 -1.23 -1.76; N 1.88 -0.98 1.61; W 0.25 -0.49 2.69; W -2.13 -1.32 1.11; N 1.95 0.41 -1.91; N -0.67 0.49 -2.66; W 2.80 -0.22 -0.17; W 1.49 2.65 -0.25; N -0.13 2.92 -1.35; W 1.67 -1.63 -2.32; W 0.85 1.90 -2.87"}, "host_atoms_displaced_over_1_Å_at_the_start": {"B": 1}, "rise_in_the_cell's_pressure_on_insertion_GPa": 1.39, "estimated_change_at_a_relaxed_volume_eV": {"solution_energy": -0.03, "barrier": -0.01}, "at_the_top": {"neighbours": {"B": {"count": 1, "shortest_Å": 2.06, "mean_Å": 2.06}, "N": {"count": 2, "shortest_Å": 1.82, "mean_Å": 1.91}, "W": {"count": 4, "shortest_Å": 2.47, "mean_Å": 2.65}}, "charge_e": 1.43, "volume_Å³": 9.9, "moment_μB": 0.0}, "moving_most_across_the_top": "the guest", "at_the_end": {"neighbours": {"B": {"count": 1, "shortest_Å": 1.98, "mean_Å": 1.98}, "N": {"count": 2, "shortest_Å": 1.74, "mean_Å": 1.74}, "W": {"count": 8, "shortest_Å": 2.49, "mean_Å": 2.78}}, "charge_e": 1.8, "volume_Å³": 7.7, "moment_μB": 0.0}, "jump_Å": 2.05, "neighbours_left_behind": 4, "other_atoms_that_moved_over_1_Å": [], "band": [[0.0, 0.0], [0.1, 0.06], [0.3, 0.32], [0.6, 0.61], [0.9, 1.09], [1.1, 1.34], [1.4, 1.29], [1.6, 1.25], [1.9, 1.15], [2.0, 1.12]], "other_bands'_tops_eV": ["1.34", "1.34", "1.84 (unfinished)", "1.86 (unfinished)", "3.04 (unfinished)"], "moved_with_spin": false, "rise_in_the_cell's_pressure_from_start_to_top_GPa": 0.16}}, {"cell": 2, "solution_energy_eV": {"r²SCAN": -0.28, "PBEsol": -0.29, "RPBE": -0.38}, "barrier_eV": {"r²SCAN": 2.06, "RPBE": 2.04}, "top_over_the_element_eV": {"r²SCAN": 1.78, "PBEsol": 1.81, "RPBE": 1.66}, "end_over_start_eV": {"r²SCAN": 1.21, "PBEsol": 1.11, "RPBE": 1.25}, "log10_of_the_hop's_rate_per_s": {"100 °C": {"r²SCAN": -14.9, "PBEsol": -15.4, "RPBE": -14.7, "spread": 0.7}, "400 °C": {"r²SCAN": -2.3, "PBEsol": -2.6, "RPBE": -2.1, "spread": 0.5}}, "in_r²SCAN": {"start's_distance_from_the_void_Å": 1.2, "at_the_start": {"neighbours": {"B": {"count": 2, "shortest_Å": 2.05, "mean_Å": 2.05}, "W": {"count": 6, "shortest_Å": 2.47, "mean_Å": 2.58}}, "charge_e": 0.38, "volume_Å³": 11.5, "moment_μB": 0.0}, "host_atoms_displaced_over_1_Å_at_the_start": {"B": 1, "W": 2}, "rise_in_the_cell's_pressure_on_insertion_GPa": 4.42, "estimated_change_at_a_relaxed_volume_eV": {"solution_energy": -0.31, "barrier": -0.13}, "at_the_top": {"neighbours": {"B": {"count": 2, "shortest_Å": 2.05, "mean_Å": 2.12}, "W": {"count": 6, "shortest_Å": 2.39, "mean_Å": 2.64}}, "charge_e": 0.32, "volume_Å³": 12.7, "moment_μB": 0.0, "atoms_near": "B 0.15 -0.75 1.91; B -2.03 0.73 -0.39; W -0.41 1.96 -1.31; W 1.07 -2.15 0.33; W 2.42 0.42 -0.93; W -2.04 -0.14 1.69; W -1.87 -1.00 -1.67; W 0.93 0.01 -2.89; N 2.94 -1.49 -0.38; W -0.03 2.89 1.65; N -1.69 1.75 2.36; W -0.82 -2.64 2.22"}, "moving_most_across_the_top": "the guest", "at_the_end": {"neighbours": {"B": {"count": 1, "shortest_Å": 2.24, "mean_Å": 2.24}, "W": {"count": 8, "shortest_Å": 2.47, "mean_Å": 2.74}}, "charge_e": -0.09, "volume_Å³": 14.2, "moment_μB": 0.0}, "jump_Å": 2.33, "neighbours_left_behind": 4, "other_atoms_that_moved_over_1_Å": ["W 2.0", "W 1.5"], "band": [[0.0, 0.0], [0.0, 0.2], [0.1, 0.21], [1.1, 1.97], [1.7, 2.04], [2.1, 1.86], [2.3, 1.31]], "band's_warnings": ["neb_end_point"], "other_bands'_tops_eV": ["2.55", "2.55", "2.41 (unfinished)", "3.71 (unfinished)"], "proposed_paths_that_gave_no_band": 1, "moved_with_spin": false, "rise_in_the_cell's_pressure_from_start_to_top_GPa": 0.87}}, {"cell": 3, "took_the_site_of_a_host_atom": "B", "solution_energy_eV": {"r²SCAN": 0.33, "PBEsol": -0.18, "RPBE": 0.34}, "barrier_eV": {"r²SCAN": 1.96, "PBEsol": 1.9, "RPBE": 1.66}, "top_over_the_element_eV": {"r²SCAN": 2.29, "PBEsol": 1.72, "RPBE": 2.0}, "end_over_start_eV": {"r²SCAN": 1.82, "PBEsol": 1.9, "RPBE": 1.59}, "log10_of_the_hop's_rate_per_s": {"100 °C": {"r²SCAN": -13.6, "PBEsol": -12.8, "RPBE": -9.5, "spread": 4.1}, "400 °C": {"r²SCAN": -1.5, "PBEsol": -1.1, "RPBE": 0.7, "spread": 2.2}}, "in_r²SCAN": {"start's_distance_from_the_void_Å": 1.7, "at_the_start": {"neighbours": {"B": {"count": 1, "shortest_Å": 2.02, "mean_Å": 2.02}, "W": {"count": 7, "shortest_Å": 2.48, "mean_Å": 2.61}}, "charge_e": 0.1, "volume_Å³": 12.8, "moment_μB": 0.0, "atoms_near": "B -1.67 0.74 0.86; W 1.70 1.33 1.23; W 1.18 -1.85 1.21; W -0.39 2.49 -0.62; W -0.28 -2.05 -1.61; W -2.27 0.27 -1.29; W -0.66 -0.09 2.55; N -0.73 -0.34 -2.51; W -2.13 -1.67 0.61; N 1.73 -2.13 -0.90; N 0.85 1.83 -2.37; B -2.59 2.05 0.20; B -0.82 -2.31 2.27; B 1.51 -0.07 2.98; W 2.64 1.82 -1.24; N 2.80 0.03 -2.12; B 0.35 3.15 1.62; B 2.95 -0.40 1.97"}, "host_atoms_displaced_over_1_Å_at_the_start": {"B": 1, "N": 1, "W": 1}, "rise_in_the_cell's_pressure_on_insertion_GPa": 1.39, "estimated_change_at_a_relaxed_volume_eV": {"solution_energy": -0.03, "barrier": -0.1}, "at_the_top": {"neighbours": {"N": {"count": 1, "shortest_Å": 1.93, "mean_Å": 1.93}, "W": {"count": 5, "shortest_Å": 2.45, "mean_Å": 2.68}}, "charge_e": 0.43, "volume_Å³": 13.9, "moment_μB": 0.0, "atoms_near": "N 1.18 -1.40 0.59; W -1.43 -1.23 -1.56; W 0.31 -0.92 2.33; W 0.42 2.04 1.60; N -1.59 0.71 -1.99; W 2.66 0.26 0.36; N 2.01 1.02 -1.63; B -2.09 1.65 1.12; W -2.84 -0.69 1.02; W 1.96 -0.68 -2.54; B 2.08 0.78 2.51; N 0.06 2.83 -1.88; W -3.13 1.26 -0.83; W 1.93 2.81 -0.80; W 2.36 -2.60 -0.43"}, "moving_most_across_the_top": "N, 1.9 Å from the guest", "at_the_end": {"neighbours": {"N": {"count": 1, "shortest_Å": 1.83, "mean_Å": 1.83}, "W": {"count": 5, "shortest_Å": 2.45, "mean_Å": 2.63}}, "charge_e": 0.42, "volume_Å³": 14.8, "moment_μB": 0.0}, "jump_Å": 2.1, "neighbours_left_behind": 6, "other_atoms_that_moved_over_1_Å": ["N 1.5"], "band": [[0.0, 0.0], [0.1, 0.11], [0.6, 1.22], [1.0, 1.57], [1.3, 1.96], [1.4, 1.93], [2.1, 1.79]], "other_bands'_tops_eV": ["2.10", "2.70", "2.70 (unfinished)", "2.73 (unfinished)", "3.38 (unfinished)", "3.41 (unfinished)"], "moved_with_spin": false, "rise_in_the_cell's_pressure_from_start_to_top_GPa": 1.55}}, {"cell": 3, "solution_energy_eV": {"PBEsol": 0.85, "RPBE": 1.25}, "barrier_eV": {"PBEsol": 0.95, "RPBE": 0.73}, "top_over_the_element_eV": {"PBEsol": 1.8, "RPBE": 1.99}, "end_over_start_eV": {"PBEsol": 0.65, "RPBE": 0.33}, "log10_of_the_hop's_rate_per_s": {"100 °C": {"r²SCAN": 1.0, "PBEsol": 0.0, "RPBE": 3.0, "spread": 3.0}, "400 °C": {"r²SCAN": 6.5, "PBEsol": 6.0, "RPBE": 7.6, "spread": 1.6}}, "in_r²SCAN": {"start's_distance_from_the_void_Å": 0.4, "at_the_start": {"neighbours": {"B": {"count": 1, "shortest_Å": 2.07, "mean_Å": 2.07}, "N": {"count": 2, "shortest_Å": 1.78, "mean_Å": 1.82}, "W": {"count": 7, "shortest_Å": 2.44, "mean_Å": 2.68}}, "charge_e": 1.63, "volume_Å³": 7.0, "moment_μB": 0.0, "atoms_near": "N -1.28 -0.25 1.21; N -0.66 -1.38 -1.06; B 1.37 -1.21 0.96; N -0.84 2.14 0.55; W 2.16 -0.32 -1.09; W -0.78 -2.28 0.76; W 0.86 2.27 -0.81; B 0.31 2.05 1.53; W -0.21 -0.09 -2.63; W 2.21 0.89 1.57; W -1.86 1.77 -1.25; W -0.01 -0.42 2.87; W -2.15 1.50 1.97; N 2.65 1.55 -1.59; W 0.45 -2.93 -1.85; W -2.53 -1.97 -1.53"}, "host_atoms_displaced_over_1_Å_at_the_start": {}, "rise_in_the_cell's_pressure_on_insertion_GPa": 1.71, "estimated_change_at_a_relaxed_volume_eV": {"solution_energy": -0.04, "barrier": -0.05}, "at_the_top": {"neighbours": {"B": {"count": 1, "shortest_Å": 2.39, "mean_Å": 2.39}, "N": {"count": 2, "shortest_Å": 1.8, "mean_Å": 1.81}, "W": {"count": 6, "shortest_Å": 2.33, "mean_Å": 2.65}}, "charge_e": 1.36, "volume_Å³": 8.4, "moment_μB": 0.0}, "moving_most_across_the_top": "the guest", "at_the_end": {"neighbours": {"B": {"count": 1, "shortest_Å": 1.94, "mean_Å": 1.94}, "N": {"count": 1, "shortest_Å": 1.77, "mean_Å": 1.77}, "W": {"count": 7, "shortest_Å": 2.28, "mean_Å": 2.56}}, "charge_e": 1.05, "volume_Å³": 8.8, "moment_μB": 0.0}, "jump_Å": 2.24, "neighbours_left_behind": 7, "other_atoms_that_moved_over_1_Å": ["B 1.6"], "band": [[0.0, 0.0], [0.0, 0.11], [0.2, 0.12], [0.5, 0.04], [0.7, 0.27], [0.8, 0.56], [1.5, 0.93], [2.1, 0.67], [2.2, 0.59]], "other_bands'_tops_eV": ["1.16", "2.30 (unfinished)", "1.48 (unfinished)"], "proposed_paths_that_gave_no_band": 1, "moved_with_spin": false, "rise_in_the_cell's_pressure_from_start_to_top_GPa": 0.83}}], "run_times": ["a search for paths on the learned potential PET-MAD-S 1.6 (111 atoms): 3,864 s on 16 vCPUs (Intel Xeon).", "r²SCAN relaxations and elastic bands in our DFT code, for a guest in a void, 21 runs (111 atoms): 37 to 113 s each on one H100.", "searches for saddles and their ends with a learned potential, and not DFT, 11 runs (111 atoms): 30 to 155 s each on one shared H100.", "searches for lower electronic states, and single points in r²SCAN, PBEsol and RPBE, in our DFT code, 8 runs (110 to 111 atoms): 30 to 88 s each on one H100.", "a search for paths on the learned potential PET-MAD-S 1.6, 4 runs (111 atoms): 1,050 to 2,695 s each on 4 vCPUs (AMD EPYC, Intel Xeon).", "r²SCAN relaxation of an element's crystal in our DFT code (2 atoms): 6 s on 8 vCPUs (AMD EPYC).", "PBEsol relaxation of an element's crystal in our DFT code (2 atoms): 5 s on 8 vCPUs (AMD EPYC).", "RPBE relaxation of an element's crystal in our DFT code (2 atoms): 6 s on 8 vCPUs (AMD EPYC).", "searches for lower electronic states, and single points in r²SCAN, PBEsol and RPBE, in our DFT code, 3 runs (110 atoms): 34 to 39 s each on one H200."]}